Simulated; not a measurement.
{"reaction": "SiHCl3 → SiCl3 + H", "what": "Loss of H from trichlorosilane (TCS) as a radical, in the gas", "about": "Each species is calculated as one uncharged molecule in vacuum, in its lowest form found, whatever its form in a real solid, liquid or vapour. Molecules are chosen to fill series, and some have never been made.", "series": ["Loss of H from MHCl3 as a radical, in the gas", "Loss of X from SiCl3X as a radical, in the gas", "Loss of H from SiHZ3 as a radical, in the gas", "Loss of H from SiHₙCl₄₋ₙ as a radical, in the gas"], "method": {"program": "Our DFT code, in Gaussian basis sets, with all electrons and scalar relativity (X2C).", "structures": "Shapes, conformers and spins were searched with the learned potential OrbMol-v2. The lowest few of each spin were then relaxed in PBE0-D3(BJ), which also gave the harmonic vibrations. That used x2c-TZVPPall on C and H, and the energies' basis on other atoms.", "energies": "Single points on those structures, each with a search for lower electronic states, in x2c-TZVPPall (quadruple zeta from K on) with added diffuse functions, and with no counterpoise correction. Open shells are unrestricted, and so is a singlet where that lowers it. Each species has the spin that is lowest in ωB97M-V, which is the main method. ωB97M(2) is a double hybrid.", "CCSD(T)": "On restricted Hartree–Fock orbitals, in x2c-TZVPPall, plus MP2's change on going to x2c-QZVPPall with added diffuse functions. Hf to Hg instead have cc-pwCVTZ-PP and cc-pwCVQZ-PP, with core potentials. The valence is correlated, with any shells just under it, and the rest is frozen. It isn't extrapolated to a complete basis.", "ωB97M-V in PySCF": "A repeat in a second code, PySCF, on the same structures, in def2-TZVPPD, which has core potentials beyond Kr and otherwise no relativity.", "thermal_terms": "An ideal gas at 1 bar, of rigid rotors with PBE0-D3(BJ)'s unscaled harmonic vibrations. The entropy of modes under about 100 cm⁻¹ is damped by Grimme's formula. Only one conformer counts, so entropies and free energies of floppy molecules are rough. All the methods share these terms, and the spin–orbit shift.", "charges_and_bond_orders": "Intrinsic charges and spin populations come from our DFT code's own form of intrinsic atomic orbitals, and bond orders are Wiberg–Mayer indices in similar orbitals.", "spin_orbit_coupling": "Only degenerate radicals' first-order lowering is counted, from their PBE0 orbitals, or for a free atom from our DFT code's built-in PBE atom."}, "check_against_measurements": "On 36 measured main-group bond enthalpies (nearly all to H, halogens or alkyls, and none of them to Ga or In), ωB97M-V is off by a mean of 10 kJ/mol (3.1%), and passes the marks that were set beforehand. Its changes between like molecules are 18% off, and 40 of the 40 clear ones have the right sign. The other methods' mean errors are PBE0-D3(BJ) 4.7% on 39, r²SCAN-D4 5.4% on 39, ωB97M(2) 3.3%, CCSD(T) 3.3% on 38. Cases that the two ωB97M functionals were probably fitted to don't count for those.", "check_of_the_search": "Of 139 random reactions that were searched again, with 2.5 times the effort and other random starts, 0 of 263 species and 2 of 32 saddles came out over 4 kJ/mol lower. The largest fall in a barrier was 41 kJ/mol (13%). The reaction enthalpies moved by a mean of 0.1 kJ/mol (0.04%). That leaves out 1 whose repeat hadn't ended.", "products_less_reactants": {"enthalpy_at_298_K_kJ_per_mol": {"ωB97M-V": 387.9, "PBE0-D3(BJ)": 363.9, "r²SCAN-D4": 363.4, "ωB97M(2)": 388.3, "CCSD(T)": 388.1, "ωB97M-V in PySCF": 388.1}, "agreement": "The 6 values agree on its sign. They span 25 kJ/mol, or 6% of ωB97M-V's.", "its_parts_kJ_per_mol": {"ωB97M-V electronic energy": 405.7, "spin–orbit shift": 0.0, "PBE0-D3(BJ) zero-point energy": -23.8, "heating to 298 K": 6.0}, "PBE0-D3(BJ)_entropy_at_298_K_J_per_mol_K": 120, "ωB97M-V_Gibbs_energy_at_1_bar_kJ_per_mol": {"298 K": 352, "500 K": 327, "700 K": 301}, "D3(BJ)_dispersion's_part_of_PBE0's_value_kJ_per_mol": 1.2}, "the_broken_bond_in_PBE0-D3(BJ)": {"ligand": "H", "distances_Å": {"Si–H": 1.468}, "bond_order": 0.87, "relaxed_force_constant_N_per_m": 304, "ligand's_intrinsic_charge_e": -0.12, "ligand's_Bader_charge_e": -0.64, "electronic_energy_to_part_the_unrelaxed_fragments_kJ_per_mol": 381, "their_relaxation_afterwards_kJ_per_mol": {"the rest": 0, "the ligand": 0}}, "ceilings_on_the_rate": {"method": "A rough ceiling, as no path was searched: the equilibrium constant, times the rate at which the two products would rejoin if every collision of hard spheres 5 Å across did so, and at most kT/h. A barrier to rejoining, a change of spin or the need to line up makes the real rate lower, perhaps by powers of ten. It's the forward rate alone, in the high-pressure limit, so a small molecule at a reactor's pressure can be far slower, and a surface far faster. The rates aren't checked against measurements, and an error of 10 kJ/mol changes one 8-fold at 300 °C. The methods share their entropies, whose error can be tenfold too, and isn't in the spread.", "200 °C": {"log10_of_the_rate_per_s": {"ωB97M-V": -25.9, "PBE0-D3(BJ)": -23.3, "r²SCAN-D4": -23.2, "ωB97M(2)": -25.9, "CCSD(T)": -25.9}, "spread_across_methods_in_powers_of_ten": 2.7, "in_ωB97M-V": {"set_by": "the products' parting", "ΔH_kJ_per_mol": 390, "log10_of_the_prefactor_of_exp(−ΔH/RT)_per_s": 17.2}}, "300 °C": {"log10_of_the_rate_per_s": {"ωB97M-V": -18.4, "PBE0-D3(BJ)": -16.2, "r²SCAN-D4": -16.2, "ωB97M(2)": -18.5, "CCSD(T)": -18.4}, "spread_across_methods_in_powers_of_ten": 2.3, "in_ωB97M-V": {"set_by": "the products' parting", "ΔH_kJ_per_mol": 391, "log10_of_the_prefactor_of_exp(−ΔH/RT)_per_s": 17.2}}, "400 °C": {"log10_of_the_rate_per_s": {"ωB97M-V": -13.2, "PBE0-D3(BJ)": -11.3, "r²SCAN-D4": -11.3, "ωB97M(2)": -13.2, "CCSD(T)": -13.2}, "spread_across_methods_in_powers_of_ten": 1.9, "in_ωB97M-V": {"set_by": "the products' parting", "ΔH_kJ_per_mol": 392, "log10_of_the_prefactor_of_exp(−ΔH/RT)_per_s": 17.2}}}, "species": [{"species": "SiHCl3", "name": "trichlorosilane (TCS)", "formula": "HCl3Si", "spin": "singlet", "starts_relaxed": {"by the learned potential": 16, "by DFT, until clearly higher": 3}, "in_PBE0-D3(BJ)": {"bonds_to_the_centre": [{"ligand": "H", "count": 1, "distances_Å": {"Si–H": 1.468}, "bond_order": 0.87, "relaxed_force_constant_N_per_m": 304, "ligand's_intrinsic_charge_e": -0.12}, {"ligand": "Cl", "count": 3, "distances_Å": {"Si–Cl": 2.03}, "bond_order": 0.91, "relaxed_force_constant_N_per_m": 300, "ligand's_intrinsic_charge_e": -0.3}], "angles_degrees": {"Cl–Si–Cl": [109, 110], "Cl–Si–H": [109]}, "centre's_charge_e": {"intrinsic": 1.02, "Bader": 2.89}, "dipole_moment_D": 0.8, "highest_filled_level_eV": -9.41, "orbital_gap_eV": 8.99, "zero_point_energy_kJ_per_mol": 37.0, "entropy_at_298_K_J_per_mol_K": 315, "strongest_harmonic_infrared_bands_[cm⁻¹,km/mol]": [[248, 6], [493, 23], [600, 275], [796, 242], [2303, 48]], "atoms_Å": "Si 0.000 0.000 0.000; H 1.067 -0.808 -0.602; Cl 0.618 1.927 0.159; Cl -0.438 -0.725 1.845; Cl -1.654 -0.085 -1.173"}}, {"species": "SiCl3", "name": "silicon trichloride", "formula": "Cl3Si", "spin": "doublet", "⟨S²⟩_in_ωB97M-V": 0.752, "starts_relaxed": {"by the learned potential": 16, "by DFT, until clearly higher": 3}, "in_PBE0-D3(BJ)": {"bonds_to_the_centre": [{"ligand": "Cl", "count": 3, "distances_Å": {"Si–Cl": 2.043}, "bond_order": 0.97, "relaxed_force_constant_N_per_m": 277, "ligand's_intrinsic_charge_e": -0.28}], "angles_degrees": {"Cl–Si–Cl": [109]}, "centre's_charge_e": {"intrinsic": 0.83, "Bader": 2.2}, "centre's_intrinsic_spin_population": 0.73, "dipole_moment_D": 0.56, "highest_filled_level_eV": -7.11, "orbital_gap_eV": 3.62, "zero_point_energy_kJ_per_mol": 13.2, "entropy_at_298_K_J_per_mol_K": 320, "strongest_harmonic_infrared_bands_[cm⁻¹,km/mol]": [[162, 2], [237, 5], [470, 19], [586, 336]], "atoms_Å": "Si 0.000 0.000 0.000; Cl 1.492 -1.090 -0.872; Cl 0.584 1.951 0.158; Cl -0.384 -0.747 1.862"}}, {"species": "H", "name": "hydrogen atom", "formula": "H", "smiles": "[H]", "spin": "doublet", "⟨S²⟩_in_ωB97M-V": 0.75}], "run_times": ["search over shapes, conformers and spins, with the learned potential OrbMol-v2, 2 runs (4 to 5 atoms): 11 to 46 s each on 4 vCPUs (AMD EPYC).", "PBE0-D3(BJ) relaxations and vibrations, in our DFT code, 3 runs (1 to 5 atoms): 4 to 69 s each on 4 vCPUs (AMD EPYC, Intel Xeon).", "single points in four functionals, with PBE0's charges and bond orders, in our DFT code, 3 runs (1 to 5 atoms): 7 to 18 s each on 4 vCPUs (AMD EPYC, Intel Xeon).", "CCSD(T) in a triple-zeta basis, and MP2 in a quadruple-zeta one, in our DFT code, 2 runs (4 to 5 atoms): 10 to 19 s each on 8 vCPUs (AMD EPYC).", "CCSD(T) in a triple-zeta basis, and MP2 in a quadruple-zeta one, in our DFT code (1 atoms): 2 s on 4 vCPUs (AMD EPYC).", "PBE0-D3(BJ) single points of the two unrelaxed fragments, in our DFT code (4 atoms): 3 s on 4 vCPUs (AMD EPYC)."]}